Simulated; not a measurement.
{"formula": "ZnP4", "space_group": "P4_12_12", "property": "infrared spectrum", "method": {"name": "r²SCAN, from the harmonic vibrations at Γ and the Born charges", "program": "dft", "known_error": "In our tests of r²SCAN on 200 measured infrared and Raman lines of 41 crystals, half of the frequencies were within 1.6% and nine in ten within 7%, soft ones worst, but no intensity was compared with a measurement."}, "notes": ["By symmetry, the optical modes are 7A1 + 8B1 + 7B2, seen in Raman spectra alone; 7A2, seen in infrared spectra alone; and 14E, seen in both Raman and infrared spectra.", "Only a few kinds of bond are examined in naming a mode's motion, so it may also stretch others.", "The lines are at their harmonic, transverse frequencies, and a negative one is imaginary. Stability away from Γ wasn't calculated. Intensities are areas, averaged over directions and for a mole of the formula as it's written. A relative one has the largest as 100, and is null where symmetry forbids the line. Brackets give the direction of the field that is absorbed. Only the main shares of the kinetic energy are given.", "The remaining notes are on the crystal's structure and ground state.", "The gap in r²SCAN is typically 20 to 30% too narrow, by our tests."], "caution": "Some of these results are doubtful; see the notes after them.", "values": {"infrared_active_lines": 21, "strongest_line_cm-1": null, "as_calculated_for_the_unstable_structure": {"strongest_line_cm-1": 128, "its_intensity_km_per_mol": 197, "total_intensity_km_per_mol": 789, "highest_polar_longitudinal_frequency_cm-1": 478, "lines": [{"frequency_cm-1": -25, "symmetry": "B1", "relative_intensity": null, "raman_active": true, "kinetic_energy": "Zn 98%"}, {"frequency_cm-1": 23, "symmetry": "E (⊥ c)", "relative_intensity": 57, "raman_active": true, "kinetic_energy": "Zn 87%"}, {"frequency_cm-1": 33, "symmetry": "A2 (∥ c)", "relative_intensity": 0, "raman_active": false, "kinetic_energy": "Zn 98%"}, {"frequency_cm-1": 65, "symmetry": "A1", "relative_intensity": null, "raman_active": true, "kinetic_energy": "Zn 58%, P 42%"}, {"frequency_cm-1": 73, "symmetry": "B2", "relative_intensity": null, "raman_active": true, "kinetic_energy": "P 54%, Zn 46%"}, {"frequency_cm-1": 74, "symmetry": "B1", "relative_intensity": null, "raman_active": true, "kinetic_energy": "P 94%"}, {"frequency_cm-1": 107, "symmetry": "A2 (∥ c)", "relative_intensity": 18, "raman_active": false, "kinetic_energy": "P 67%, Zn 33%"}, {"frequency_cm-1": 108, "symmetry": "E (⊥ c)", "relative_intensity": 7, "raman_active": true, "kinetic_energy": "Zn 84%, P 16%"}, {"frequency_cm-1": 121, "symmetry": "B1", "relative_intensity": null, "raman_active": true, "kinetic_energy": "Zn 81%, P 19%"}, {"frequency_cm-1": 122, "symmetry": "A2 (∥ c)", "relative_intensity": 26, "raman_active": false, "kinetic_energy": "P 77%, Zn 23%"}, {"frequency_cm-1": 128, "symmetry": "E (⊥ c)", "relative_intensity": 100, "raman_active": true, "kinetic_energy": "Zn 70%, P 30%"}, {"frequency_cm-1": 131, "symmetry": "A1", "relative_intensity": null, "raman_active": true, "kinetic_energy": "P 66%, Zn 34%"}, {"frequency_cm-1": 150, "symmetry": "E (⊥ c)", "relative_intensity": 3, "raman_active": true, "kinetic_energy": "P 94%"}, {"frequency_cm-1": 166, "symmetry": "E (⊥ c)", "relative_intensity": 0, "raman_active": true, "kinetic_energy": "P 99%"}, {"frequency_cm-1": 168, "symmetry": "B2", "relative_intensity": null, "raman_active": true, "kinetic_energy": "Zn 51%, P 49%"}, {"frequency_cm-1": 179, "symmetry": "B1", "relative_intensity": null, "raman_active": true, "kinetic_energy": "P 97%"}, {"frequency_cm-1": 204, "symmetry": "E (⊥ c)", "relative_intensity": 6, "raman_active": true, "kinetic_energy": "P 99%"}, {"frequency_cm-1": 219, "symmetry": "B1", "relative_intensity": null, "raman_active": true, "kinetic_energy": "P 94%"}, {"frequency_cm-1": 240, "symmetry": "A1", "relative_intensity": null, "raman_active": true, "kinetic_energy": "P 97%"}, {"frequency_cm-1": 241, "symmetry": "A2 (∥ c)", "relative_intensity": 1, "raman_active": false, "kinetic_energy": "P 99%"}, {"frequency_cm-1": 250, "symmetry": "E (⊥ c)", "relative_intensity": 10, "raman_active": true, "kinetic_energy": "P 95%"}, {"frequency_cm-1": 259, "symmetry": "B2", "relative_intensity": null, "raman_active": true, "kinetic_energy": "P 97%"}, {"frequency_cm-1": 271, "symmetry": "E (⊥ c)", "relative_intensity": 14, "raman_active": true, "kinetic_energy": "P 98%"}, {"frequency_cm-1": 272, "symmetry": "B1", "relative_intensity": null, "raman_active": true, "kinetic_energy": "P 95%"}, {"frequency_cm-1": 275, "symmetry": "A1", "relative_intensity": null, "raman_active": true, "kinetic_energy": "P 95%"}, {"frequency_cm-1": 285, "symmetry": "A2 (∥ c)", "relative_intensity": 64, "raman_active": false, "kinetic_energy": "P 90%"}, {"frequency_cm-1": 288, "symmetry": "B2", "relative_intensity": null, "raman_active": true, "kinetic_energy": "P 100%"}, {"frequency_cm-1": 295, "symmetry": "E (⊥ c)", "relative_intensity": 4, "raman_active": true, "kinetic_energy": "P 91%"}, {"frequency_cm-1": 399, "symmetry": "A1", "relative_intensity": null, "raman_active": true, "kinetic_energy": "P 100%", "motion": "stretches P–P"}, {"frequency_cm-1": 401, "symmetry": "E (⊥ c)", "relative_intensity": 5, "raman_active": true, "kinetic_energy": "P 100%", "motion": "stretches P–P"}, {"frequency_cm-1": 403, "symmetry": "B1", "relative_intensity": null, "raman_active": true, "kinetic_energy": "P 100%", "motion": "stretches P–P"}, {"frequency_cm-1": 423, "symmetry": "A1", "relative_intensity": null, "raman_active": true, "kinetic_energy": "P 100%", "motion": "stretches P–P"}, {"frequency_cm-1": 425, "symmetry": "E (⊥ c)", "relative_intensity": 7, "raman_active": true, "kinetic_energy": "P 100%", "motion": "stretches P–P"}, {"frequency_cm-1": 428, "symmetry": "B2", "relative_intensity": null, "raman_active": true, "kinetic_energy": "P 100%", "motion": "stretches P–P"}, {"frequency_cm-1": 443, "symmetry": "B2", "relative_intensity": null, "raman_active": true, "kinetic_energy": "P 100%", "motion": "stretches P–P"}, {"frequency_cm-1": 447, "symmetry": "E (⊥ c)", "relative_intensity": 13, "raman_active": true, "kinetic_energy": "P 100%", "motion": "stretches P–P"}, {"frequency_cm-1": 451, "symmetry": "A2 (∥ c)", "relative_intensity": 25, "raman_active": false, "kinetic_energy": "P 100%", "motion": "stretches P–P"}, {"frequency_cm-1": 464, "symmetry": "A1", "relative_intensity": null, "raman_active": true, "kinetic_energy": "P 100%", "motion": "stretches P–P"}, {"frequency_cm-1": 464, "symmetry": "E (⊥ c)", "relative_intensity": 36, "raman_active": true, "kinetic_energy": "P 100%", "motion": "stretches P–P"}, {"frequency_cm-1": 468, "symmetry": "B1", "relative_intensity": null, "raman_active": true, "kinetic_energy": "P 100%", "motion": "stretches P–P"}, {"frequency_cm-1": 474, "symmetry": "A2 (∥ c)", "relative_intensity": 0, "raman_active": false, "kinetic_energy": "P 100%", "motion": "stretches P–P"}, {"frequency_cm-1": 477, "symmetry": "B2", "relative_intensity": null, "raman_active": true, "kinetic_energy": "P 100%", "motion": "stretches P–P"}, {"frequency_cm-1": 478, "symmetry": "E (⊥ c)", "relative_intensity": 1, "raman_active": true, "kinetic_energy": "P 100%", "motion": "stretches P–P"}]}}, "structure": {"cell": {"a": 5.021, "c": 14.531}, "sites": [["Zn", "4a", 0.1969, 0.1969, 0], ["P", "8b", 0.0122, 0.8988, 0.1251], ["P", "8b", 0.0748, 0.6813, 0.799]], "relaxed_in": "r²SCAN", "starting_structure": "a calculated one from the Materials Project"}, "ground_state": {"method": "r²SCAN", "program": "dft", "energy_above_hull_meV_per_atom": 57, "magnetic_order": "none"}, "notes_on_the_results": {"notes": ["No line or strength counts as a value, since the structure is unstable.", "The Born charges, as means over directions and each element's atoms, are 2.79 for Zn and −0.70 for P. A line's dipole needn't follow from the mean Born charges, since their principal values run from −1.54 to 0.61 for P.", "An imaginary frequency means that in r²SCAN the crystal would distort along that vibration. Moving the atoms along the vibration at 25i cm⁻¹ would lower the space group to P2_12_12_1.", "The polar mode at 23 cm⁻¹ is so soft that a small error in the forces would move it far."]}, "run_times": {"this_property": ["r²SCAN DFPT Γ-point phonons, permittivity and Born charges with their ground state (20 atoms, 72 k-points, further k-points of its own for the field's response): 92 s on 16 vCPUs (AMD EPYC).", "r²SCAN DFPT Γ-point phonons with their ground state (20 atoms, 256 k-points): 2.6 min on 16 vCPUs (AMD EPYC).", "Together these used 66 vCPU-minutes."]}}